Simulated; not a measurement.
{"formula": "Zn5Se4S", "space_group": "R3m", "property": "electric field gradients and quadrupole couplings", "method": {"name": "r²SCAN", "program": "dft", "known_error": "In our tests on 74 crystals, 83 quadrupole couplings of various elements lay typically 10% from the measured ones, and within 25% four times in five, though small ones can be far off."}, "notes": ["The gradients are for atoms at rest. Vzz is the tensor's principal value of largest size. A coupling is the size of eQVzz/h, for the isotope's tabulated quadrupole moment Q (Stone, IAEA, INDC(NDS)-0833, 2021). A site's number counts its element's sites in the structure's order.", "The remaining notes are on the crystal's structure and ground state.", "The gap in r²SCAN is typically 20 to 30% too narrow, by our tests."], "structure": {"cell": {"a": 3.967, "c": 48.601}, "sites": [["Zn", "3a", 0, 0, 0], ["Zn", "3a", 0, 0, 0.1978], ["Zn", "3a", 0, 0, 0.3956], ["Zn", "3a", 0, 0, 0.5988], ["Zn", "3a", 0, 0, 0.7968], ["Se", "3a", 0, 0, 0.1474], ["Se", "3a", 0, 0, 0.5484], ["Se", "3a", 0, 0, 0.7464], ["Se", "3a", 0, 0, 0.9494], ["S", "3a", 0, 0, 0.3476]], "relaxed_in": "r²SCAN", "starting_structure": "a calculated one from the Materials Project"}, "values": {"sites": {"Zn1": {"Vzz_1e21_V_per_m2": 0.156, "asymmetry": 0.0, "Vzz_axis": "along c (towards a neighbouring Se)", "isotope": "67Zn", "quadrupole_coupling_size_MHz": 0.461, "highest_NQR_line_MHz": 0.138}, "Zn2": {"Vzz_1e21_V_per_m2": 0.14, "asymmetry": 0.0, "Vzz_axis": "along c (towards a neighbouring Se)", "isotope": "67Zn", "quadrupole_coupling_size_MHz": 0.414, "highest_NQR_line_MHz": 0.124}, "Zn3": {"Vzz_1e21_V_per_m2": -0.79, "asymmetry": 0.0, "Vzz_axis": "along c (towards a neighbouring S)", "isotope": "67Zn", "quadrupole_coupling_size_MHz": 2.33, "highest_NQR_line_MHz": 0.698}, "Zn4": {"Vzz_1e21_V_per_m2": 0.157, "asymmetry": 0.0, "Vzz_axis": "along c (towards a neighbouring Se)", "isotope": "67Zn", "quadrupole_coupling_size_MHz": 0.462, "highest_NQR_line_MHz": 0.139}, "Zn5": {"Vzz_1e21_V_per_m2": 0.137, "asymmetry": 0.0, "Vzz_axis": "along c (towards a neighbouring Se)", "isotope": "67Zn", "quadrupole_coupling_size_MHz": 0.405, "highest_NQR_line_MHz": 0.122}, "Se1": {"Vzz_1e21_V_per_m2": 1.15, "asymmetry": 0.0}, "Se2": {"Vzz_1e21_V_per_m2": 1.17, "asymmetry": 0.0}, "Se3": {"Vzz_1e21_V_per_m2": 1.16, "asymmetry": 0.0}, "Se4": {"Vzz_1e21_V_per_m2": 0.93, "asymmetry": 0.0}, "S": {"Vzz_1e21_V_per_m2": -1.75, "asymmetry": 0.0, "isotope": "33S", "quadrupole_coupling_size_MHz": 2.93, "highest_NQR_line_MHz": 1.47}}}, "ground_state": {"method": "r²SCAN", "program": "dft", "energy_above_hull_meV_per_atom": 8, "magnetic_order": "none"}, "run_times": {"this_property": ["r²SCAN single point with electric field gradients (10 atoms, 200 k-points): 8 s on 4 vCPUs (AMD EPYC)."]}}